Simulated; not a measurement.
{"reaction": "SnCl4(NCMe) → SnCl4 + MeCN", "what": "Loss of NCMe from (acetonitrile)tetrachlorotin as a neutral molecule, in the gas", "ligands": {"NCMe": "acetonitrile"}, "about": "Each species is calculated as one uncharged molecule in vacuum, in its lowest form found, whatever its form in a real solid, liquid or vapour. Molecules are chosen to fill series, and some have never been made.", "series": ["Loss of NCMe from MCl4(NCMe) as a neutral molecule, in the gas", "Loss of L from SnCl4L as a neutral molecule, in the gas"], "method": {"program": "The DFT code, in Gaussian basis sets, with all electrons and scalar relativity (X2C).", "structures": "Shapes, conformers and spins were searched with the learned potential OrbMol-v2. The lowest few of each spin were then relaxed in PBE0-D3(BJ), which also gave the harmonic vibrations. That used x2c-TZVPPall on C and H, and the energies' basis on other atoms.", "energies": "Single points on those structures, each with a search for lower electronic states, in x2c-TZVPPall (quadruple zeta from K on) with added diffuse functions, and with no counterpoise correction. Open shells are unrestricted, and so is a singlet where that lowers it. Each species has the spin that is lowest in ωB97M-V, which is the main method. ωB97M(2) is a double hybrid.", "CCSD(T)": "On restricted Hartree–Fock orbitals, in x2c-TZVPPall, plus MP2's change on going to x2c-QZVPPall with added diffuse functions. Hf to Hg instead have cc-pwCVTZ-PP and cc-pwCVQZ-PP, with core potentials. The valence is correlated, with any shells just under it, and the rest is frozen. It isn't extrapolated to a complete basis.", "thermal_terms": "An ideal gas at 1 bar, of rigid rotors with PBE0-D3(BJ)'s unscaled harmonic vibrations. The entropy of modes under about 100 cm⁻¹ is damped by Grimme's formula. Only one conformer counts, so entropies and free energies of floppy molecules are rough. All the methods share these terms, and the spin–orbit shift.", "charges_and_bond_orders": "Intrinsic charges and spin populations come from the DFT code's own form of intrinsic atomic orbitals, and bond orders are Wiberg–Mayer indices in similar orbitals.", "spin_orbit_coupling": "Its shift is that of self-consistent two-component PBE0, in a triple-zeta basis with spin–orbit core potentials on heavy atoms. A light degenerate radical has its first-order lowering instead, and a free F, Cl or Br atom has its hydride's shift plus that lowering (an atom's from the DFT code's built-in PBE atom)."}, "check_against_measurements": "This reaction counts as unchecked, as the check had too few cases like it. On 25 measured binding enthalpies of neutral ligands (mostly CO on transition metals, and amines and ethers on group 13), ωB97M-V is off by a mean of 13 kJ/mol (12%), and misses the marks that were set beforehand.", "check_of_the_search": "Of 139 random reactions that were searched again, with 2.5 times the effort and other random starts, 0 of 263 species and 2 of 32 saddles came out over 4 kJ/mol lower. The largest fall in a barrier was 41 kJ/mol (13%). The reaction enthalpies moved by a mean of 0.1 kJ/mol (0.04%). That leaves out 1 whose repeat hadn't ended.", "products_less_reactants": {"enthalpy_at_298_K_kJ_per_mol": {"ωB97M-V": 25.7, "PBE0-D3(BJ)": 24.5, "r²SCAN-D4": 26.6, "ωB97M(2)": 24.9, "CCSD(T)": 22.4}, "agreement": "The 5 values agree on its sign. They span 4 kJ/mol, or 16% of ωB97M-V's.", "its_parts_kJ_per_mol": {"ωB97M-V electronic energy": 31.4, "spin–orbit shift": -0.1, "PBE0-D3(BJ) zero-point energy": -3.4, "heating to 298 K": -2.1}, "PBE0-D3(BJ)_entropy_at_298_K_J_per_mol_K": 129, "ωB97M-V_Gibbs_energy_at_1_bar_kJ_per_mol": {"298 K": -13, "500 K": -42, "700 K": -71}, "D3(BJ)_dispersion's_part_of_PBE0's_value_kJ_per_mol": 10.4}, "the_broken_bond_in_PBE0-D3(BJ)": {"ligand": "NCMe", "distances_Å": {"Sn–N": 2.517}, "bond_order": 0.21, "relaxed_force_constant_N_per_m": 17, "ligand's_intrinsic_charge_e": 0.13, "ligand's_Bader_charge_e": 0.05, "electronic_energy_to_part_the_unrelaxed_fragments_kJ_per_mol": 56, "their_relaxation_afterwards_kJ_per_mol": {"the rest": -25, "the ligand": 0}}, "ceilings_on_the_rate": {"method": "A rough ceiling, as no path was searched: the equilibrium constant, times the rate at which the two products would rejoin if every collision of hard spheres 5 Å across did so, and at most kT/h. A barrier to rejoining, a change of spin or the need to line up makes the real rate lower, perhaps by powers of ten. It's the forward rate alone, in the high-pressure limit, so a small molecule at a reactor's pressure can be far slower, and a surface far faster. The rates aren't checked against measurements, and an error of 10 kJ/mol changes one 8-fold at 300 °C. The methods share their entropies, whose error can be tenfold too, and isn't in the spread.", "200 °C": "In every method it's at the cap that kT/h sets, 10^13.0 per s, so the energies don't limit it.", "300 °C": "In every method it's at the cap that kT/h sets, 10^13.1 per s, so the energies don't limit it.", "400 °C": "In every method it's at the cap that kT/h sets, 10^13.1 per s, so the energies don't limit it."}, "species": [{"species": "SnCl4(NCMe)", "name": "(acetonitrile)tetrachlorotin", "formula": "C2H3Cl4NSn", "spin": "singlet", "starts_relaxed": {"by the learned potential": 48, "by DFT, until clearly higher": 4}, "in_PBE0-D3(BJ)": {"bonds_to_the_centre": [{"ligand": "Cl", "count": 1, "distances_Å": {"Sn–Cl": 2.328}, "bond_order": 0.77, "relaxed_force_constant_N_per_m": 211, "ligand's_intrinsic_charge_e": -0.38}, {"ligand": "Cl", "count": 3, "distances_Å": {"Sn–Cl": 2.307}, "bond_order": 0.81, "relaxed_force_constant_N_per_m": 222, "ligand's_intrinsic_charge_e": -0.35}, {"ligand": "NCMe", "count": 1, "distances_Å": {"Sn–N": 2.517}, "bond_order": 0.21, "relaxed_force_constant_N_per_m": 17, "ligand's_intrinsic_charge_e": 0.13}], "angles_degrees": {"Cl–Sn–Cl": [100, 117], "Cl–Sn–N": [80, 180]}, "centre's_charge_e": {"intrinsic": 1.31, "Bader": 2.14}, "dipole_moment_D": 8.36, "highest_filled_level_eV": -8.67, "orbital_gap_eV": 6.15, "zero_point_energy_kJ_per_mol": 135.3, "entropy_at_298_K_J_per_mol_K": 477, "strongest_harmonic_infrared_bands_[cm⁻¹,km/mol]": [[132, 17], [365, 79], [393, 139], [1458, 26], [2426, 78]], "atoms_Å": "Sn 0.000 0.000 0.000; Cl -0.323 2.305 0.032; Cl -0.065 -0.447 2.263; Cl 2.064 -0.108 -1.028; Cl -1.827 -0.652 -1.250; C 0.713 -5.054 -0.051; C 0.512 -3.625 -0.040; N 0.352 -2.492 -0.030; H 1.637 -5.292 -0.579; H -0.123 -5.540 -0.554; H 0.781 -5.424 0.972"}}, {"species": "SnCl4", "name": "tin tetrachloride", "formula": "Cl4Sn", "spin": "singlet", "starts_relaxed": {"by the learned potential": 16, "by DFT, until clearly higher": 3}, "in_PBE0-D3(BJ)": {"bonds_to_the_centre": [{"ligand": "Cl", "count": 4, "distances_Å": {"Sn–Cl": 2.289}, "bond_order": 0.85, "relaxed_force_constant_N_per_m": 251, "ligand's_intrinsic_charge_e": -0.33}], "angles_degrees": {"Cl–Sn–Cl": [109, 110]}, "centre's_charge_e": {"intrinsic": 1.31, "Bader": 2.07}, "dipole_moment_D": 0.0, "highest_filled_level_eV": -9.78, "orbital_gap_eV": 6.59, "zero_point_energy_kJ_per_mol": 12.7, "entropy_at_298_K_J_per_mol_K": 364, "strongest_harmonic_infrared_bands_[cm⁻¹,km/mol]": [[123, 30], [403, 194]], "atoms_Å": "Sn 0.000 0.000 0.000; Cl -1.517 -1.010 -1.386; Cl 2.059 0.006 -1.000; Cl -0.657 2.154 0.410; Cl 0.115 -1.151 1.976"}}, {"species": "MeCN", "name": "acetonitrile", "formula": "C2H3N", "smiles": "CC#N", "spin": "singlet"}], "run_times": ["search over shapes, conformers and spins, with the learned potential OrbMol-v2, 3 runs (5 to 11 atoms): 12 to 84 s each on 4 vCPUs (AMD EPYC).", "PBE0-D3(BJ) relaxations and vibrations, in the DFT code (11 atoms): 325 s on 8 vCPUs (AMD EPYC).", "single points in four functionals, with PBE0's charges and bond orders, in the DFT code (11 atoms): 108 s on 8 vCPUs (AMD EPYC).", "PBE0-D3(BJ) relaxations and vibrations, in the DFT code, 2 runs (5 to 6 atoms): 22 to 192 s each on 4 vCPUs (AMD EPYC).", "single points in four functionals, with PBE0's charges and bond orders, in the DFT code, 2 runs (5 to 6 atoms): 14 to 29 s each on 4 vCPUs (AMD EPYC).", "PBE0 single points without and with spin–orbit coupling, in the DFT code, 3 runs (5 to 11 atoms): 4 to 24 s each on 4 vCPUs (AMD EPYC).", "CCSD(T) in a triple-zeta basis, and MP2 in a quadruple-zeta one, in the DFT code (11 atoms): 203 s on 16 vCPUs (AMD EPYC).", "CCSD(T) in a triple-zeta basis, and MP2 in a quadruple-zeta one, in the DFT code (5 atoms): 21 s on 8 vCPUs (AMD EPYC).", "CCSD(T) in a triple-zeta basis, and MP2 in a quadruple-zeta one, in the DFT code (6 atoms): 6 s on 4 vCPUs (AMD EPYC).", "PBE0-D3(BJ) single points of the two unrelaxed fragments, in the DFT code (5 atoms): 13 s on 4 vCPUs (AMD EPYC)."]}